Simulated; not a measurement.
{"formula": "La3Rh6Bi5", "space_group": "Pmmn", "property": "orbital make-up of the electronic states", "method": {"name": "r²SCAN, with Löwdin's projections of the states", "program": "our DFT code", "known_error": "In our tests on 61 crystals, our DFT code and VASP agreed within 0.05 eV on a centre and 1 point on a share nine times in ten, but another choice of orbitals often changes a share by 10 to 60% of itself, and typically moves a centre by 0.1 eV, or by 0.3 for an early metal's d and 0.7 for a metal's p."}, "notes": ["Our DFT code projects the states on free atoms' orbitals, made orthogonal by Löwdin's method, and our own script averages over energy, so counts and shares are approximate.", "A shell's centre is the mean energy of the middle 80% of its filled states, over all its element's atoms, and its marks are the means around their 10% and 90% points. Its count includes its share of the bonds, so a formally empty shell has one too.", "Energies are from the Fermi level, and states are counted down to −12 eV, or −17 for La 5d, Bi 6s and Bi 6p. A shell may have gaps between its marks, so its centre is a mean and needn't be a level. Weight in a distant band can pull a mark far out, and the centre too.", "Densities of states are of both spins, and are converged to about 5%, except beside narrow peaks and in dips. Those at the Fermi level are averaged over about 0.1 eV, so beside a steep edge they take in its tail.", "The rest of the states lies in shells that aren't named, such as most elements' outer s, or in no orbital, as between the atoms. Most metals' empty p shells aren't projected on, so their neighbours' counts and shares take in part of that weight.", "The d shell of La is wide enough to take in part of the neighbours' states, so its weight in the filled states and at the Fermi level can be too high.", "The f shell of La is empty in the free atom, so its count is mixed in from other states, and its weight in the filled states and at the Fermi level depends much on the projection.", "These states are calculated without spin–orbit coupling, which would split Bi 6p."], "values": {"filled_shells": {"La 5d": {"electrons_per_atom": 2.1, "centre_eV": -2.48, "lower_mark_eV": null, "upper_mark_eV": -0.5}, "La 4f": {"electrons_per_atom": 0.2, "centre_eV": -1.74, "lower_mark_eV": -4.1, "upper_mark_eV": -0.3}, "Rh 4d": {"electrons_per_atom": 8.5, "centre_eV": -2.36, "lower_mark_eV": -4.1, "upper_mark_eV": -1.0}, "Bi 6s": {"electrons_per_atom": 1.6, "centre_eV": -11.57, "lower_mark_eV": -12.1, "upper_mark_eV": -8.1}, "Bi 6p": {"electrons_per_atom": 3.2, "centre_eV": -3.49, "lower_mark_eV": -5.0, "upper_mark_eV": -0.9}}, "states_at_the_fermi_level_per_eV_per_atom": 0.56, "mean_states_per_eV_per_atom_in_ranges_from_the_fermi_level": {"−1.5 to 0 eV": 0.78, "−0.3 to 0 eV": 0.45, "0 to 0.3 eV": 0.74, "0 to 1.5 eV": 0.58}, "shares_at_the_fermi_level_percent": {"Rh 4d": 49, "Bi 6p": 21, "La 5d": 19, "La 4f": 3, "Bi 6s": 1, "the rest": 6}, "states_at_the_fermi_level_per_eV_per_atom_of_its_element": {"La 5d": 0.5, "La 4f": 0.09, "Rh 4d": 0.65, "Bi 6s": 0.023, "Bi 6p": 0.33}}, "structure": {"origin_choice": 2, "cell": {"a": 4.376, "b": 13.207, "c": 11.21}, "sites": [["La", "2a", 0.25, 0.25, 0.2654], ["La", "4e", 0.25, 0.5706, 0.2637], ["Rh", "2b", 0.25, 0.75, 0.0126], ["Rh", "2b", 0.25, 0.75, 0.51], ["Rh", "4e", 0.25, 0.0885, 0.9935], ["Rh", "4e", 0.25, 0.5684, 0.6351], ["Bi", "2a", 0.25, 0.25, 0.8426], ["Bi", "4e", 0.25, 0.1182, 0.5155], ["Bi", "4e", 0.25, 0.5869, 0.8711]], "relaxed_in": "r²SCAN", "starting_structure": "a calculated one from the Alexandria database"}, "ground_state": {"method": "r²SCAN", "program": "our DFT code", "energy_above_hull_meV_per_atom": 23, "magnetic_order": "none"}, "notes_on_the_results": {"notes": ["Part of La 5d lies far down, among the s bands, which pull its lower mark down to −7.4 eV, so that isn't given as a value.", "Within 1.5 eV of the Fermi level the density of states, per eV and atom and averaged over about 0.1 eV, is highest (1.51) at the lower end of that range. Within 1.5 eV of the Fermi level it is lowest (0.32) at +1.00 eV."]}, "run_times": {"this_property": ["Our DFT code, r²SCAN single point with density of states (28 atoms, 96 k-points, 450-point k-mesh for the density of states): 4.6 min on 16 vCPUs (Intel Xeon)."]}}